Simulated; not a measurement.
{"formula": "La3Zn3Ge2SbO14", "space_group": "P321", "property": "dielectric response", "method": {"name": "r²SCAN perturbation theory, at 0 K", "program": "dft", "known_error": "In our tests against measurements, in r²SCAN, electronic permittivities of main-group and closed-shell compounds were typically 4% too high (65 crystals)."}, "notes": ["The indices and the reflectance, at normal incidence, hold well below the gap and above the vibrations, and the polarisability is by Clausius and Mossotti's relation. A single permittivity is a mean over directions, and the single index and the reflectance follow from the mean electronic permittivity. The principal indices are listed lowest first, and the birefringence is their spread.", "Tensors have x along a and y in the plane of a and b, and a Born tensor is that of the atom at its site's listed position, with a row for each direction of the field. An element's sites are numbered in the structure's order.", "The listed frequencies are harmonic, at Γ and transverse, with each degenerate set given once, and a negative one is imaginary. Stability away from Γ wasn't calculated.", "The values leave out spin–orbit coupling.", "The remaining notes are on the crystal's structure and ground state.", "The gap in r²SCAN is typically 20 to 30% too narrow, by our tests."], "caution": "Some of these results are doubtful; see the notes after them.", "structure": {"cell": {"a": 8.328, "c": 5.238}, "sites": [["La", "3e", 0.4214, 0, 0], ["Zn", "3f", 0.7633, 0, 0.5], ["Ge", "2d", "1/3", "2/3", 0.5501], ["Sb", "1a", 0, 0, 0], ["O", "2d", "1/3", "2/3", 0.2169], ["O", "6g", 0.0837, 0.2238, 0.2192], ["O", "6g", 0.1516, 0.681, 0.6993]], "relaxed_in": "r²SCAN", "starting_structure": "a calculated one from the Materials Project"}, "values": {"static_permittivity": null, "electronic_permittivity": 3.73, "ionic_permittivity": null, "refractive_index": 1.93, "principal_refractive_indices": [1.928, 1.928, 1.94], "birefringence": 0.012, "reflectance_below_the_gap": 0.101, "electronic_polarisability_Å3_per_formula_unit": 35.8, "static_permittivity_tensor": null, "electronic_permittivity_tensor": [[3.72, 0, 0], [0, 3.72, 0], [0, 0, 3.76]], "born_charges_e": [{"site": "La", "mean": 4.08, "tensor": [[4.67, 0, 0], [0, 3.89, 0.36], [0, 0.06, 3.68]]}, {"site": "Zn", "mean": 2.22, "tensor": [[2.24, 0, 0], [0, 1.97, -0.14], [0, 0.02, 2.46]]}, {"site": "Ge", "mean": 3.05, "tensor": [[2.85, -0.2, 0], [0.2, 2.85, 0], [0, 0, 3.46]]}, {"site": "Sb", "mean": 4.43, "tensor": [[4.55, 0, 0], [0, 4.55, 0], [0, 0, 4.19]]}, {"site": "O1", "mean": -2.05, "tensor": [[-1.81, 0.11, 0], [-0.11, -1.81, 0], [0, 0, -2.53]]}, {"site": "O2", "mean": -2.14, "tensor": [[-1.98, 0.41, -0.48], [0.4, -2.35, -0.11], [-0.42, -0.09, -2.1]]}, {"site": "O3", "mean": -2.08, "tensor": [[-2.28, 0.09, 0.15], [-0.06, -1.98, 0.4], [0.08, 0.35, -1.98]]}], "infrared_active_frequencies_cm-1": [-57, 84, 89, 90, 105, 112, 120, 151, 152, 171, 182, 190, 214, 220, 248, 257, 273, 292, 320, 325, 353, 409, 433, 446, 455, 507, 548, 572, 579, 656, 716, 720, 749, 779], "permittivity_that_each_adds": null, "other_optical_frequencies_cm-1": [115, 149, 188, 219, 269, 470, 597, 670, 726, 782], "highest_polar_longitudinal_frequency_cm-1": 794}, "ground_state": {"method": "r²SCAN", "program": "dft", "energy_above_hull_meV_per_atom": 3, "magnetic_order": "none"}, "notes_on_the_results": {"notes": ["The static permittivity is too unsure to count as a result. A vibration at Γ is imaginary, at 57i cm⁻¹, so in r²SCAN the crystal would distort, unless zero-point motion or heat holds it. The ions' response holds only at a minimum. Moving the atoms along the vibration at 57i cm⁻¹ would lower the space group to P3. From the electrons and the real vibrations alone, the static permittivity would be 16.3 in the plane of a and b and 8.99 along c, with a mean of 13.9. That leaves out a polar vibration that came out imaginary or at zero, so a real crystal's value may be far higher for a field along that vibration's dipole.", "The lowest optical vibration's kinetic energy is 72% O and 24% La, and the highest one's 93% O.", "By site, the lowest vibration's kinetic energy is 66% O3 and 24% La."]}, "run_times": {"this_property": ["r²SCAN DFPT Γ-point phonons, permittivity and Born charges with their ground state (23 atoms, 36 k-points, further k-points of its own for the field's response): 54 s on 16 vCPUs (AMD EPYC)."]}}